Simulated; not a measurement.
{"formula": "C5H7I3N2", "space_group": "P-1", "property": "effective masses", "method": {"name": "r²SCAN+rVV10 without spin–orbit coupling or phonons, as the bare bands' conductivity masses, averaged over each edge's carriers at 300 K", "program": "The DFT code and BoltzTraP2 26.3.1"}, "notes": ["A carrier's mass is the harmonic mean over directions.", "The distance to the next band is the least at one k-point, among the states within 0.1 eV of the edge.", "Spin–orbit coupling on its heavy atoms can change the masses markedly.", "Values are capped at 50 mₑ. A heavier mass is only rough, and the interpolation's noise can make it far too light.", "Coordinates of k are in the reciprocal axes of the conventional cell.", "The remaining notes are on the crystal's structure and ground state.", "With spin–orbit coupling a gap in r²SCAN+rVV10 is usually too narrow, so it needn't be nearer the real one than the gap without."], "caution": "Some of these results are doubtful; see the notes after them.", "values": {"electron_mass_mₑ": 1.1, "electron_masses_by_direction_mₑ": {"at 2° from c": 0.37, "at 18° from a": 29, "at 18° from the normal to the ac plane": "over 50"}, "electron_density_of_states_mass_mₑ": 4.7, "effective_density_of_conduction_states_at_300_K_per_cm3": 2.5e+20, "conduction_bottom_at": "zone-boundary point k = (0, 0.5, −0.5)", "distance_to_the_next_conduction_band_eV": 0.33, "hole_mass_mₑ": 3.0, "hole_masses_by_direction_mₑ": {"at 3° from c": 1.2, "at 11° from a": 6.1, "at 11° from the normal to the ac plane": "over 50"}, "hole_density_of_states_mass_mₑ": 5.3, "effective_density_of_valence_states_at_300_K_per_cm3": 3e+20, "valence_top_at": "Γ", "distance_to_the_next_valence_band_eV": 0.18}, "structure": {"cell": {"a": 8.074, "b": 8.908, "c": 9.164, "alpha": 118.05, "beta": 91.47, "gamma": 109.59}, "sites": [["C", "2i", 0.0356, 0.1025, 0.3234], ["C", "2i", 0.0488, 0.815, 0.0272], ["C", "2i", 0.1016, 0.0758, 0.7477], ["C", "2i", 0.1751, 0.1315, 0.2444], ["C", "2i", 0.1844, 0.9856, 0.0945], ["H", "2i", 0.0278, 0.2135, 0.4399], ["H", "2i", 0.0414, 0.6936, 0.9118], ["H", "2i", 0.1876, 0.3417, 0.9477], ["H", "2i", 0.2796, 0.2693, 0.2993], ["H", "2i", 0.2552, 0.0145, 0.5732], ["H", "2i", 0.2952, 1.0059, 0.0326], ["H", "2i", 0.3372, 0.246, 0.7324], ["N", "2i", 0.0901, 0.2115, 0.8954], ["N", "2i", 0.2399, 0.1169, 0.6778], ["I", "2i", 0.2481, 0.6966, 0.3137], ["I", "2i", 0.3141, 0.6576, 0.6071], ["I", "2i", 0.4103, 0.6265, 0.9021]], "relaxed_in": "r²SCAN+rVV10", "starting_structure": "a measured one from the Crystallography Open Database"}, "ground_state": {"method": "r²SCAN+rVV10", "program": "dft", "energy_above_hull_meV_per_atom": 168, "magnetic_order": "none"}, "notes_on_the_results": {"notes": ["Electrons, whose edge lies at the zone-boundary point k = (0, 0.5, −0.5): 0.37 mₑ at 2° from c, 29.4 at 18° from a and 80 at 18° from the normal to the ac plane, with a harmonic mean of 1.08. Their density-of-states mass, with all bands and valleys, is 4.68 mₑ. At the edge's own wavevector, the next band lies 0.38 eV higher. Among the states within 0.1 eV of the edge, that vertical distance falls to about 0.33 eV.", "Holes, whose edge lies at Γ: 1.24 mₑ at 3° from c, 6.07 at 11° from a and 66 at 11° from the normal to the ac plane, with a harmonic mean of 3.05. Their density-of-states mass, with all bands and valleys, is 5.28 mₑ. At the edge's own wavevector, the next band lies 0.42 eV lower. Among the states within 0.1 eV of the edge, that vertical distance falls to about 0.18 eV.", "With spin–orbit coupling the valence top is at a point near k = (0.08, 0.25, 0), so the holes' masses may differ from these.", "A check of the slopes at some points suggests that the interpolation makes the holes about 8% too light.", "The remaining notes are on the crystal's structure and ground state.", "In our tests on crystals of molecules, so narrow a gap in r²SCAN+rVV10 was typically 25 to 40% narrower than HSE06's, which may itself be too narrow."], "on_the_method": {"known_error": "We have no test on crystals of molecules or on bands as narrow as its holes', whose masses depend strongly on the functional, and whose real carriers often hop as small polarons."}}, "run_times": {"this_property": ["r²SCAN+rVV10 single point with band energies, 5 runs (34 atoms, 3×3×3 k-mesh): from 19 s (bands at 306 k-points) to 43 s (bands at 320 k-points) on 16 vCPUs, summing to 2.3 min.", "BoltzTraP2, band interpolation and Boltzmann transport (34 atoms, 7 bands, 596 irreducible k-points): 6 s on 4 vCPUs (AMD EPYC).", "Together these used 37 vCPU-minutes."]}}